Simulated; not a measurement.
{"title": "Diffusion of Ir through NiSi₂, by Si vacancies", "series": ["Guests in NiSi₂, on the Si site", "Ir in silicides, on a non-metal's site"], "method": "Plane-wave PAW DFT in our DFT code, in a neutral periodic cell of the ideal crystal, of fixed size, at 0 K, with no zero-point energy or spin–orbit coupling. The learned potential PET-MAD-S 1.6 proposed starting structures, and gives none of the values. r²SCAN relaxed them with quicker settings: a 2×2×2 k-mesh, a smearing of 0.2 eV, coarser grids, larger cores for a host's late metals, and plane waves that fade out around 390 eV. r²SCAN's energies are single points at those structures, on a 5×5×5 mesh (interpolated from a coarser one) with that cutoff at 570 eV and a search for lower electronic and magnetic states, and are extrapolated from a smearing of 0.1 eV to none. PBEsol, RPBE and optB86b-vdW gave single points on the coarse mesh, with spin only where r²SCAN has moments and with those structures stretched to each one's own lattice, and take r²SCAN's correction for the mesh.", "search": "The potential found 16 forms and tried 68 paths between them. r²SCAN then made 16 relaxations, screened the saddles that could matter by single points, and made 7 climbing-image elastic bands, from bent starts. No saddle's vibrations were calculated. The search allows one vacancy, within 4.9 Å of the guest, and at most one host atom on a wrong site, so it leaves out clusters of vacancies. This is diffusion through the perfect lattice, while in a real film grain boundaries are often much faster.", "definitions": "The migration barrier is the highest saddle of the lowest path found on which the guest can travel without end, over the defect's lowest form. The pair has to travel as a whole, so the vacancy must also get round the guest, or leave it and come back. A binding energy is positive where the two attract. The activation energies are the highest saddle over the lone guest on its site, with and without the cost of making the vacancy, and hold at low temperature while few guests are paired. But where a vacancy costs less than the binding energy, most guests on these sites are paired in equilibrium, so the one with equilibrium vacancies counts from the pair, and equals the migration barrier. Clusters aren't allowed for. A guest that prefers another sort of site has to pay that difference too. A removed host atom goes to a reservoir at either of two limits. Each is where the host meets that pure element (face-centred cubic Ni; diamond-cubic Si) or, if that comes first, where the other element's vacancies cost nothing. Each method has its own limits, which are named as in r²SCAN. These are outer bounds, which ignore antisites, the host's other compounds and any that the guest would form. A relaxation volume is by how much the defect would swell a free crystal, and directions are on the conventional cell's three axes.", "known_errors": "Against measurements, the main method's activation energies with equilibrium vacancies, taken at a pure element's chemical potential or midway between the two and not at these records' narrower limits, were 51% off on average (2.25 eV, and at worst 101% too high, for Mo in MoSi₂) for 10 cases in TiC, ZrC, NbC, NiAl, MoSi₂, TiSi₂, CoSi₂ and TiN, and 9 were too high. That misses our mark for the values. The other functionals erred alike. The cell's size and the search's limits explain a part. The rest, which wasn't tested, is probably that real samples are off stoichiometry, and diffuse by clusters of defects or along boundaries. So diffusion in a real film may be many decades faster. The barrier wasn't checked apart from the other terms. In tests, a final mesh 1.6 times as dense moved 9 barriers by 0.01 eV on average (0.4% of their size, and 0.03 eV at most), and 21 vacancies' formation energies by 0.03 eV on average (1.4% of their size, and 0.13 eV at most). Cells of twice the size moved 14 barriers by 0.09 eV on average (3.0% of their size, and 0.39 eV at most), and 12 vacancies' formation energies by 0.07 eV on average (2.3% of their size, and 0.29 eV at most). VASP in our DFT code's place moved 7 barriers by 0.01 eV on average (0.3% of their size, and 0.02 eV at most), and 4 vacancies' formation energies by 0.01 eV on average (0.3% of their size, and 0.02 eV at most). The search can miss a lower path or form. Of 53 routes that a test searched again, twice as hard and with other potentials, 4 ended with a saddle or a resting form over 0.1 eV lower, and 2 with one that much higher, by up to 23% of the barrier. Binding energies are less sure in proportion. The denser mesh moved 7 of them by 0.03 eV on average (9% of their size, and 0.06 eV at most), and the larger cells moved 10 by 0.04 eV (10%, and 0.14 eV at most).", "doubts": ["Some of these results are doubtful; see the notes after them."], "host": {"name": "NiSi₂", "structure": "fluorite", "space_group": "Fm-3m (225)", "r²SCAN lattice constants, Å": [5.386, 5.386, 5.386], "r²SCAN bulk modulus, GPa": 161, "supercell": "192 sites, at least 15.23 Å from their images", "formation energy, eV per atom": {"r²SCAN": -0.35, "PBEsol": -0.45, "RPBE": -0.31, "optB86b-vdW": -0.33}, "r²SCAN mean Bader charges, e": {"Ni": -0.97, "Si": 0.49}, "r²SCAN chemical potentials, in eV from the pure elements'": {"Ni-rich (where Si vacancies cost nothing)": {"Ni": -0.71, "Si": -0.17}, "Si-rich": {"Ni": -1.05, "Si": 0.0}}}, "values": {"migration barrier, eV": {"r²SCAN": 1.55, "PBEsol": 1.4, "RPBE": 1.39, "optB86b-vdW": 1.33}, "vacancy's formation energy, eV": {"against pure Si": {"r²SCAN": 0.17, "PBEsol": 0.71, "RPBE": 0.58, "optB86b-vdW": 0.56}, "Ni-rich (where Si vacancies cost nothing)": {"r²SCAN": 0.0, "PBEsol": 0.03, "RPBE": 0.11, "optB86b-vdW": 0.07}, "Si-rich": {"r²SCAN": 0.17, "PBEsol": 0.71, "RPBE": 0.58, "optB86b-vdW": 0.56}}, "activation energy with equilibrium vacancies, eV": {"Ni-rich (where Si vacancies cost nothing)": {"RPBE": 1.4, "optB86b-vdW": 1.47}, "Si-rich": {"PBEsol": 2.31, "RPBE": 1.87, "optB86b-vdW": 1.96}}, "r²SCAN binding energy of a pair 4.66 Å apart, partly with the quicker settings, eV": -0.24, "the path's highest hop that moves the guest": {"in which": "the guest moves 2.26 Å", "its top over the lowest pair, eV": {"r²SCAN": 1.07, "PBEsol": 0.65, "RPBE": 0.68, "optB86b-vdW": 0.63}}, "directions": "That barrier is for travel in all three dimensions."}, "rates": {"about": "Each is log₁₀ of a rate in s⁻¹, as ν exp(−E/kT) with that functional's energy. ν is 6.1 THz, the frequency in a sine-shaped well of the limiting hop's r²SCAN height, length and mass. That leaves out the entropy and the number of equivalent hops, which can add two or more decades, and an error of 0.1 eV is 0.75 decades at 400 °C.", "one pair's passages over the highest saddle": {"100 °C": {"r²SCAN": -8.2, "PBEsol": -6.1, "RPBE": -6.1, "optB86b-vdW": -5.2}, "400 °C": {"r²SCAN": 1.1, "PBEsol": 2.3, "RPBE": 2.3, "optB86b-vdW": 2.8}, "800 °C": {"r²SCAN": 5.5, "PBEsol": 6.2, "RPBE": 6.2, "optB86b-vdW": 6.5}}}, "the lowest form, in r²SCAN": {"form": "The guest is on a site of Ni, 0.09 Å from its centre. Empty or shared site: Si (2.4 Å from the guest). An atom of Ni (2.7 Å from the guest) stands on a site of Si.", "guest's nearest atoms' distances, Å": {"Si": [2.33, 2.33, 2.37, 2.37, 2.39, 2.39], "Ni": [2.66]}, "guest's Bader charge, e": -2.28, "guest's Bader volume, Å³": 24.7, "guest's moment, μB": 0.0, "relaxation volume, Å³": -7.7, "atoms around the guest (x y z from it, Å)": "Si -1.21 1.40 1.40; Si -1.27 -1.38 -1.38; Si -1.29 1.40 -1.40; Si -1.29 -1.40 1.40; Si 1.51 1.35 -1.27; Si 1.51 -1.27 1.35; Ni 1.61 1.50 1.50; Ni -2.62 2.73 0.01"}, "the highest saddle, in r²SCAN": {"on a hop in which": "an atom of Si moves 2.49 Å", "that atom's nearest atoms' distances, Å": {"Ni": [2.21, 2.21, 2.59], "Si": [2.56, 2.56, 2.68, 2.68]}, "guest's nearest atoms' distances, Å": {"Si": [2.42, 2.45, 2.45, 2.67, 2.7, 2.7, 3.06], "Ni": [2.51, 2.58, 2.58, 2.67]}, "guest's Bader charge, e": -1.12, "guest's Bader volume, Å³": 19.5, "guest's moment, μB": 0.0, "relaxation volume, Å³": -8.1, "atoms around the guest (x y z from it, Å)": "Si -0.16 2.41 -0.17; Si -0.18 -0.15 2.44; Si 2.44 -0.15 -0.18; Ni 1.31 -1.70 1.30; Ni -1.71 1.37 1.36; Ni 1.36 1.37 -1.71; Si -0.15 -2.66 -0.15; Ni -1.56 -1.50 -1.56; Si -2.70 -0.09 -0.11; Si -0.11 -0.09 -2.70; Si 1.91 1.43 1.91"}, "path": {"about": "Energies here are r²SCAN's with the quicker settings, over form A, which is the lowest with the final ones. These hops can be repeated without end, and each round advances the guest by 3.81 Å along [1 -1 0] on average.", "forms": {"A": {"energy, eV": 0.0, "form": "The guest is on a site of Ni, 0.09 Å from its centre. Empty or shared site: Si (2.4 Å from the guest). An atom of Ni (2.7 Å from the guest) stands on a site of Si."}, "B": {"energy, eV": 0.48, "form": "The guest is on a site of Ni, 0.06 Å from its centre. Empty or shared site: Si (2.4 Å from the guest). An atom of Ni (2.7 Å from the guest) stands on a site of Si."}, "C": {"energy, eV": 0.52, "form": "The guest is on a site of Si, 0.11 Å from its centre. Empty or shared site: Ni (2.2 Å from the guest). An atom of Ni (3.6 Å from the guest) stands on a site of Si."}, "D": {"energy, eV": 0.41, "form": "The guest is on a site of Si, 0.01 Å from its centre. Empty site: Si (3.8 Å from the guest)."}, "E": {"energy, eV": 0.17, "form": "The guest is on a site of Si, 0.0 Å from its centre. Empty site: Si (4.7 Å from the guest)."}}, "hops": [{"from": "A", "to": "B", "in which": "an atom of Si moves 2.67 Å", "top, eV": 1.49}, {"from": "B", "to": "A", "in which": "an atom of Si moves 2.67 Å", "top, eV": 1.49}, {"from": "A", "to": "C", "in which": "the guest moves 2.26 Å", "top, eV": 1.09}, {"from": "C", "to": "D", "in which": "an atom of Ni moves 2.18 Å", "top, eV": 1.07}, {"from": "D", "to": "E", "in which": "an atom of Si moves 2.49 Å", "top, eV": 1.51}, {"from": "E", "to": "D", "in which": "an atom of Si moves 2.49 Å", "top, eV": 1.51}, {"from": "D", "to": "C", "in which": "an atom of Ni moves 2.18 Å", "top, eV": 1.07}, {"from": "C", "to": "A", "in which": "the guest moves 2.26 Å", "top, eV": 1.09}]}, "notes_on_the_results": {"doubts": ["In r²SCAN the guest and a vacancy on the Si sites still repel by 0.24 eV when 4.66 Å apart. If that comes from the cell's size, that site's solution, binding and activation energies are off by up to as much.", "A host atom's hop limits the path, and atoms can take wrong sites well under its top. Cycles with two host atoms on wrong sites weren't tried, so the barrier is an upper bound.", "The host's atoms are arranged otherwise in the lowest pair than round the lone vacancy. The other methods take r²SCAN's choice for each, which may itself make their binding energies differ."]}, "run_times": ["r²SCAN relaxation of the perfect supercell, in our DFT code (192 atoms): 103 s on 16 vCPUs (AMD EPYC).", "r²SCAN single points at the full cutoff, on the fine mesh with a search for lower electronic states, and on the coarse mesh, in our DFT code, 10 runs (191 to 192 atoms): 72 to 89 s each on one H100.", "single points in PBEsol, RPBE, optB86b-vdW, in our DFT code, 4 runs (191 to 192 atoms): 13 to 61 s each on one H100.", "relaxations of a reference crystal or molecule in each functional, in our DFT code, 8 runs (1 to 8 atoms): 8 to 32 s each on 8 vCPUs (AMD EPYC, AMD EPYC 9755, Intel Xeon Platinum 8488C).", "a search for forms and paths with the learned potential PET-MAD-S 1.6, which only proposes structures (191 atoms): 1,200 s on 16 vCPUs (Intel Xeon).", "a stretch of the search for the lowest path, which is many r²SCAN relaxations and elastic bands, in our DFT code (191 atoms): 229 s on one H100.", "a search for single sites' forms with the learned potential PET-MAD-S 1.6, which only proposes structures, 2 runs (191 to 192 atoms): 113 to 417 s each on 8 vCPUs (AMD EPYC).", "r²SCAN relaxations of one site, in our DFT code, 2 runs (191 to 192 atoms): 251 to 449 s each on 8 vCPUs (AMD EPYC, AMD EPYC 9755)."]}